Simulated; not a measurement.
{"formula": "Rh4PdZn5", "space_group": "P4/mmm", "property": "relaxed structure and formation energy", "method": {"name": "r²SCAN", "program": "dft", "known_error": "On alloys and other crystals with few anions or none in our tests, it missed measured formation enthalpies by 0.05 eV per atom and volumes by 1.5% on average. Its competing phases and elements may have used any of our builds. Put on one zero, their energies agreed within 0.13 meV per atom in nine of ten, but about one magnetic run in fifty ended in another state."}, "notes": ["A learned potential took the relaxation's first steps, and DFT finished it. No distortion of lower symmetry was looked for, except any that an order of spins or orbitals brings, so the crystal may be unstable against one.", "The hull is built from a list of measured and predicted phases of these elements, in the same method. Most of those were relaxed by a learned potential and then loosely by DFT, which in a few left the potential's cell as it was.", "In our tests the cohesive energies of 22 transition metals missed by 0.4 eV per atom on average, and a compound carries its elements' errors in proportion.", "The states at the Fermi level are averaged over about 0.1 eV.", "A label such as Rh1 counts that element's sites, in the structure's order.", "The formation energy is relative to fcc Rh, fcc Pd (ferromagnetic in r²SCAN, unlike the real metal; the moments lower that metal by about 10 meV per Pd atom) and hcp Zn.", "Our list of phases has no other structure of this formula, so none was compared."], "values": {"formation_energy_eV_per_atom": -0.487, "energy_above_hull_meV_per_atom": 1, "cohesive_energy_eV_per_atom": 3.81, "band_gap_eV": 0.0, "states_at_fermi_level_per_eV_per_atom": 0.36, "unenhanced_sommerfeld_coefficient_mJ_per_K2_per_mol_of_atoms": 0.85, "density_g_per_cm3": 10.47, "volume_Å3_per_atom": 13.4, "magnetic_order": "none", "dimensions_of_bonding": 3, "is_polar": false, "nearest_neighbours_Å": {"Rh–Zn": 2.57, "Pd–Zn": 2.63}, "neighbours": {"Rh1": "8 Zn (4 at 2.57 and 4 at 2.59 Å), 5 Rh (1 at 2.98 and 4 at 2.99 Å) and 1 Pd at 3.02 Å", "Rh2": "8 Zn (4 at 2.58 and 4 at 2.59 Å) and 6 Rh (1 at 2.96, 1 at 2.98 and 4 at 2.99 Å)", "Pd": "8 Zn at 2.63 Å, 4 Pd at 2.99 Å and 2 Rh at 3.02 Å", "Zn1": "8 Rh at 2.58 Å and 6 Zn (2 at 2.97 and 4 at 2.99 Å)", "Zn2": "4 Rh at 2.57 Å, 4 Pd at 2.63 Å and 5 Zn (1 at 2.95 and 4 at 2.99 Å)", "Zn3": "8 Rh at 2.59 Å and 6 Zn (1 at 2.95, 1 at 2.97 and 4 at 2.99 Å)"}, "lowest_mixture_of_other_formulas": [{"formula": "Rh3PdZn4", "space_group": "I4/mmm", "share_of_atoms": 0.8, "formation_energy_eV_per_atom": -0.501, "structure_is_by_analogy": true}, {"formula": "RhZn", "space_group": "Pm-3m", "share_of_atoms": 0.2, "formation_energy_eV_per_atom": -0.436, "structure_is_from": "the Materials Project"}], "energy_above_that_mixture_meV_per_atom": 1}, "structure": {"cell": {"a": 2.994, "c": 14.954}, "sites": [["Rh", "2g", 0, 0, 0.2018], ["Rh", "2g", 0, 0, 0.4011], ["Pd", "1a", 0, 0, 0], ["Zn", "1d", 0.5, 0.5, 0.5], ["Zn", "2h", 0.5, 0.5, 0.1045], ["Zn", "2h", 0.5, 0.5, 0.3016]], "relaxed_in": "r²SCAN", "before_relaxation": {"source": "a calculated one from the Alexandria database", "space_group": "P4/mmm", "cell": {"a": 3.035, "c": 15.107}, "sites": [["Rh", "2g", 0, 0, 0.2015], ["Rh", "2g", 0, 0, 0.4009], ["Pd", "1a", 0, 0, 0], ["Zn", "1d", 0.5, 0.5, 0.5], ["Zn", "2h", 0.5, 0.5, 0.1044], ["Zn", "2h", 0.5, 0.5, 0.3015]]}}, "notes_on_the_results": {"notes": ["No lower state came from starting with parallel spins."]}, "run_times": {"relaxation_and_ground_state": ["The learned potential PET-MAD, first guess at the structure, which DFT may not use (10 atoms): 13 s on 4 vCPUs (AMD EPYC).", "r²SCAN single point, 5 runs (10 atoms): from 11 s (288 k-points, light settings) to 21 s (676 k-points) on 4 vCPUs (AMD EPYC), summing to 81 s.", "r²SCAN relaxation (10 atoms, 324 k-points, 4 steps): 8 s on 16 vCPUs (AMD EPYC).", "r²SCAN single point with band energies (10 atoms, 324 k-points, bands at 169 k-points): 14 s on 16 vCPUs (AMD EPYC).", "Together these used 12 vCPU-minutes."]}}